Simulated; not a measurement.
{"material": "GaSe-type GaInS₂ (S–Ga–In–S from the bottom) on SnS₂, antiparallel", "series": ["One layer on SnS₂, antiparallel, on a common lattice: the upper layer changes", "GaSe-type GaInS₂ (S–Ga–In–S from the bottom) on one layer, antiparallel, on a common lattice: the lower layer changes"], "method": "Plane-wave PAW DFT in VASP, with static nuclei and a dipole correction, for a free-standing stack. It's relaxed in r²SCAN+rVV10 at 480 eV and 12×12 k-points, and again in each of rev-vdW-DF2, optB86b-vdW and LDA, on that method's own lattice. The layers are strained to one lattice, at which their tensions cancel, so there is no moiré. HSE06-D3(BJ) gives single points on the r²SCAN+rVV10 structures, at 350 eV and 9×9 k-points. Levels are generalised Kohn–Sham ones, on the mesh and the lines of symmetry, or for HSE06 on its mesh and at the main method's edges and valleys. Spin–orbit coupling is left out unless it's named, and starts with spin were tried in r²SCAN+rVV10. Each layer's type of structure is assumed, and it may never have been made in that form. The whole upper layer is shifted along the cell's long diagonal, and at each shift only its mean place in the plane is held. Each stacking keeps its symmetry, which in the hollows is threefold. Barriers and stresses are read from a Fourier series through those energies and slopes. Real bilayers switch by moving their walls, so the barrier gives no coercive field. The FFT grids are set by hand, so that compared runs share them, and VASP warns wherever one is under its accurate size.", "definitions": "In the eclipsed stacking the facing anions lie over each other, and the hollow ones are a third and two thirds of the cell's long diagonal from it. A stacking's letters are its planes' sites from the bottom, with capitals for the anions and a space between layers. Two layers are parallel if the sites run the same way from the first plane of each to its second. The binding energy is against the layers alone on the same lattice, per area of one interface, and a spacing is between the facing planes of atoms. The potential's step is the electrostatic potential in the vacuum above less that below, and so is positive where the dipole points up. An electron's vacuum level is that much higher below than above. The polarisation is the dipole per area, which is ε₀ times the step. The moved electrons are those that cross the middle of a gap as the layers are put together.", "known_errors": ["Against measurements, r²SCAN+rVV10's mean absolute error, as a share of their mean, is 16% for the steps of BN's and four dichalcogenides' parallel stacks of 2 to 6 layers (chiefly Wang et al., arXiv:2108.07659, and Cao et al., arXiv:2407.20303; 14 values, mostly too low; 18% in changes between like cases, with 13 of 16 the right way; mark met); 2.8% for a BN bilayer's steps up to 1.7 GPa (arXiv:2609.30491; 5 values, mostly too high; 13% in changes between like cases, with 10 of 10 the right way; mark met); 6% for the splittings at K between the layers of WSe₂ (2 values; 36% in changes between like cases, with 1 of 1 the right way; mark met); 7% for bilayers' shear modes (10 values, mostly too low; 29% in changes between like cases, with 4 of 4 the right way; mark met); 6% for their breathing modes (7 values, mostly too low; 48% in changes between like cases, with 5 of 5 the right way; mark met); 51% for a shear wall's width in WS₂ (Weston et al., arXiv:1911.12664, who don't define it; 1 value, too high; mark missed); 0.3% for hexagonal layers' lattice constants, against their bulk crystals' (11 values, mostly too high; 2.2% in changes between like cases, with 53 of 53 the right way; mark met); 1.6% for the distances between layers' middles, against their bulk crystals' (13 values, mostly too high; 3.4% in changes between like cases, with 67 of 67 the right way; mark met). The marks are our own, and were set beforehand.", "Barriers and binding energies weren't checked against measurements. In an early sample of these bilayers, the bridge's energy differs from the RPA's by 6% (40 cases, and 30% at worst) in r²SCAN+rVV10, and by 77% (40 cases, mostly above, and 124% at worst) in HSE06-D3(BJ). Neither the RPA nor HSE06-D3(BJ) has its own spacings, on which that energy depends steeply.", "The LDA has no long-range dispersion. Its binding energies in an early sample of bilayers differ from r²SCAN+rVV10's by 34% (144 cases, mostly below, and 50% at worst).", "In an early sample, Quantum ESPRESSO differs from VASP by 7% (47 cases, mostly below, and at worst −9.9 against +1.9 mV) in the step, and 11% (56 cases, mostly below, and 18% at worst) in the bridge's energy. Each such percentage is the sum of the differences' sizes over the sum of the values'. A later case can differ by more than the sample's worst.", "A Janus layer's own step differs between the codes through Quantum ESPRESSO's potentials, which were made for PBE. In one MoSSe layer its step is 11% under VASP's with PseudoDojo's and 5% over with SG15's, while harder potentials move VASP's by under 2%.", "Band edges and gaps weren't checked against measurements. These methods' gaps, HSE06's included, are usually under a free layer's quasiparticle gap."], "layers_from_the_bottom": [{"layer": "SnS₂", "structure": "octahedral (T)", "r²SCAN+rVV10": {"own_lattice_constant_A": 3.655, "strain_percent": 0.74, "size_of_its_own_step_V": 0.0}}, {"layer": "GaSe-type GaInS₂ (S–Ga–In–S from the bottom)", "structure": "of GaSe's type", "r²SCAN+rVV10": {"own_lattice_constant_A": 3.709, "strain_percent": -0.74, "size_of_its_own_step_V": 0.437}}], "symmetry": "The two hollow stackings aren't related by symmetry, so they can differ in energy, and their dipoles needn't be opposite.", "lattice_constant_A": {"r²SCAN+rVV10": 3.682, "rev-vdW-DF2": 3.705, "optB86b-vdW": 3.696, "LDA": 3.64}, "binding_energy_in_the_lower_hollow_meV_per_A2": {"r²SCAN+rVV10": 15.26, "LDA": 9.79}, "stackings": {"first hollow": {"sites": "AbC AccA", "spacing_A": {"r²SCAN+rVV10": 3.106, "rev-vdW-DF2": 3.026, "optB86b-vdW": 3.029, "LDA": 2.895}, "potential's_step_mV": {"r²SCAN+rVV10": -390.0, "rev-vdW-DF2": -277.3, "optB86b-vdW": -300.3, "LDA": -308.4, "HSE06-D3(BJ)": -429.1}, "upward_force_left_on_the_upper_layer_eV_per_A_per_cell": {"HSE06-D3(BJ)": -0.071}, "electrons_moved_up_1e12_per_cm2": {"r²SCAN+rVV10": [-1.94]}, "shear_mode_of_rigid_layers_per_cm": {"r²SCAN+rVV10": 16.9, "rev-vdW-DF2": 17.0, "optB86b-vdW": 17.1, "LDA": 18.4}, "breathing_mode_of_rigid_layers_per_cm": {"r²SCAN+rVV10": 30.5, "rev-vdW-DF2": 30.6, "optB86b-vdW": 30.8, "LDA": 31.9}, "gap_eV": {"r²SCAN+rVV10": 1.206, "rev-vdW-DF2": 0.907, "rev-vdW-DF2 with spin–orbit coupling": 0.905, "optB86b-vdW": 0.937, "LDA": 0.906, "HSE06": 1.705}, "valence_and_conduction_edges_against_the_vacuum_above_eV": {"r²SCAN+rVV10": [-6.806, -5.6], "rev-vdW-DF2": [-6.682, -5.774], "rev-vdW-DF2 with spin–orbit coupling": [-6.675, -5.77], "optB86b-vdW": [-6.668, -5.731], "LDA": [-6.652, -5.747], "HSE06": [-7.122, -5.417]}, "their_places": {"r²SCAN+rVV10": ["0.28 of the way from Γ to K, with 8% and 92% on the layers from the bottom", "M, with 97% and 3% on the layers from the bottom"], "rev-vdW-DF2 with spin–orbit coupling": ["0.28 of the way from Γ to K, with 11% and 89% on the layers from the bottom", "M, with 96% and 4% on the layers from the bottom"], "HSE06": ["0.28 of the way from Γ to K, with 7% and 93% on the layers from the bottom", "M, with 98% and 2% on the layers from the bottom"]}}, "second hollow": {"sites": "AbC BaaB", "energy_over_the_first_hollow_meV_per_cell": {"r²SCAN+rVV10": 3.0, "optB86b-vdW": 2.49, "LDA": 4.65, "HSE06-D3(BJ)": 2.15}, "spacing_A": {"r²SCAN+rVV10": 3.101, "rev-vdW-DF2": 3.012, "optB86b-vdW": 3.021, "LDA": 2.874}, "potential's_step_mV": {"r²SCAN+rVV10": -430.6, "rev-vdW-DF2": -344.8, "optB86b-vdW": -363.4, "LDA": -395.8, "HSE06-D3(BJ)": -456.3}, "upward_force_left_on_the_upper_layer_eV_per_A_per_cell": {"HSE06-D3(BJ)": -0.069}, "electrons_moved_up_1e12_per_cm2": {"r²SCAN+rVV10": [-0.34]}, "shear_mode_of_rigid_layers_per_cm": {"r²SCAN+rVV10": 16.7, "rev-vdW-DF2": 17.2, "optB86b-vdW": 17.2, "LDA": 18.7}, "breathing_mode_of_rigid_layers_per_cm": {"r²SCAN+rVV10": 29.4, "rev-vdW-DF2": 29.6, "optB86b-vdW": 29.6, "LDA": 30.1}, "gap_eV": {"r²SCAN+rVV10": 1.136, "rev-vdW-DF2": 0.81, "rev-vdW-DF2 with spin–orbit coupling": 0.807, "optB86b-vdW": 0.845, "LDA": 0.778, "HSE06": 1.653}, "valence_and_conduction_edges_against_the_vacuum_above_eV": {"r²SCAN+rVV10": [-6.809, -5.673], "rev-vdW-DF2": [-6.687, -5.877], "rev-vdW-DF2 with spin–orbit coupling": [-6.679, -5.872], "optB86b-vdW": [-6.673, -5.828], "LDA": [-6.657, -5.88], "HSE06": [-7.124, -5.471]}, "their_places": {"r²SCAN+rVV10": ["0.28 of the way from Γ to K, with 8% and 92% on the layers from the bottom", "M, with 99% and 1% on the layers from the bottom"], "rev-vdW-DF2 with spin–orbit coupling": ["0.28 of the way from Γ to K, with 11% and 89% on the layers from the bottom", "M, with 99% and 1% on the layers from the bottom"], "HSE06": ["0.28 of the way from Γ to K, with 7% and 93% on the layers from the bottom", "M, with 99% and 1% on the layers from the bottom"]}}, "bridge": {"sites": "midway between the hollows", "energy_over_the_first_hollow_meV_per_cell": {"r²SCAN+rVV10": 16.98, "LDA": 19.25, "HSE06-D3(BJ)": 23.19}, "spacing_A": {"r²SCAN+rVV10": 3.227, "LDA": 3.033}, "potential's_step_mV": {"r²SCAN+rVV10": -409.9, "LDA": -350.1, "HSE06-D3(BJ)": -441.2}, "upward_force_left_on_the_upper_layer_eV_per_A_per_cell": {"HSE06-D3(BJ)": -0.068}}, "eclipsed": {"sites": "AbC CbbC", "energy_over_the_first_hollow_meV_per_cell": {"r²SCAN+rVV10": 73.14, "optB86b-vdW": 77.1, "LDA": 67.51, "HSE06-D3(BJ)": 105.03}, "spacing_A": {"r²SCAN+rVV10": 3.788, "rev-vdW-DF2": 3.704, "optB86b-vdW": 3.696, "LDA": 3.654}, "potential's_step_mV": {"r²SCAN+rVV10": -414.2, "rev-vdW-DF2": -318.6, "optB86b-vdW": -337.4, "LDA": -364.6, "HSE06-D3(BJ)": -440.9}, "upward_force_left_on_the_upper_layer_eV_per_A_per_cell": {"HSE06-D3(BJ)": -0.06}}}, "sliding_between_the_hollows": {"change_in_the_step_from_the_first_to_the_second_mV": {"r²SCAN+rVV10": -40.7, "rev-vdW-DF2": -67.5, "optB86b-vdW": -63.0, "LDA": -87.4, "HSE06-D3(BJ)": -27.3}, "half_the_change_in_polarisation_pC_per_m": {"r²SCAN+rVV10": 0.18, "rev-vdW-DF2": 0.299, "optB86b-vdW": 0.279, "LDA": 0.387, "HSE06-D3(BJ)": 0.121}, "methods_agree_on_that_change's_sign": "yes", "methods_agree_on_the_lower_hollow": "yes", "barrier_from_the_lower_hollow_meV_per_cell": {"r²SCAN+rVV10": 17.11, "LDA": 19.51}, "barrier_from_the_lower_hollow_meV_per_A2": {"r²SCAN+rVV10": 1.457, "LDA": 1.7}, "barrier_from_the_higher_hollow_meV_per_cell": {"r²SCAN+rVV10": 14.1, "LDA": 14.86}, "largest_shear_stress_out_of_the_lower_hollow_MPa": {"r²SCAN+rVV10": 325.0, "optB86b-vdW": 334.0, "LDA": 375.0}}, "r²SCAN+rVV10_along_the_long_diagonal": {"shift_from_the_eclipsed_stacking_A": [0.0, 1.063, 2.126, 2.657, 3.189, 3.72, 4.252, 5.315], "energy_meV_per_cell": [73.14, 46.61, 0.0, 9.05, 16.98, 11.6, 3.0, 47.8], "spacing_A": [3.788, 3.494, 3.106, 3.171, 3.227, 3.174, 3.101, 3.507], "potential's_step_mV": [-414.2, -408.3, -390.0, -396.4, -409.9, -423.4, -430.6, -415.7]}, "r²SCAN+rVV10_structure_in_the_first_hollow": {"cell_A": [[3.1888, -1.8411, 0.0], [3.1888, 1.8411, 0.0], [0.0, 0.0, 26.0]], "fractional_positions": {"S": "0.0000 0.0000 0.2887; 0.6667 0.6667 0.4008; 0.0000 0.0000 0.5203; 0.0000 0.0000 0.7100", "Sn": "0.3333 0.3333 0.3447", "Ga": "0.6667 0.6667 0.5600", "In": "0.6667 0.6667 0.6607"}}, "run_times": ["r²SCAN+rVV10 relaxation in VASP, 10 runs (3 to 4 atoms): 62 to 598 s each on 8 vCPUs (AMD EPYC, Intel Xeon).", "r²SCAN+rVV10 relaxation in VASP, 10 runs (4 to 7 atoms): 334 to 2,018 s each on 16 vCPUs (AMD EPYC, Intel Xeon).", "r²SCAN+rVV10 single point and bands in VASP, 2 runs (7 atoms): 215 to 375 s each on 32 vCPUs (AMD EPYC).", "r²SCAN+rVV10 single points in VASP, 2 runs (7 atoms): 1,025 to 1,343 s each on 16 vCPUs (AMD EPYC).", "rev-vdW-DF2 relaxation in VASP, 13 runs (3 to 7 atoms): 61 to 320 s each on 8 vCPUs (AMD EPYC, Intel Xeon).", "rev-vdW-DF2 relaxation in VASP, 5 runs (7 atoms): 304 to 431 s each on 16 vCPUs (AMD EPYC, Intel Xeon).", "rev-vdW-DF2 single point and bands in VASP, 2 runs (7 atoms): 209 to 307 s each on 16 vCPUs (AMD EPYC).", "rev-vdW-DF2 single point and bands with spin–orbit coupling in VASP, 2 runs (7 atoms): 841 to 1,101 s each on 32 vCPUs (AMD EPYC).", "rev-vdW-DF2 single points in VASP, 2 runs (7 atoms): 371 to 528 s each on 8 vCPUs (AMD EPYC).", "optB86b-vdW relaxation in VASP, 13 runs (3 to 7 atoms): 48 to 411 s each on 8 vCPUs (AMD EPYC, Intel Xeon).", "optB86b-vdW relaxation in VASP, 5 runs (7 atoms): 380 to 551 s each on 16 vCPUs (AMD EPYC, Intel Xeon).", "optB86b-vdW single point and bands in VASP, 2 runs (7 atoms): 185 to 278 s each on 16 vCPUs (AMD EPYC, Intel Xeon).", "optB86b-vdW single points in VASP, 2 runs (7 atoms): 405 to 612 s each on 8 vCPUs (AMD EPYC, Intel Xeon).", "LDA relaxation in VASP, 13 runs (3 to 7 atoms): 22 to 255 s each on 8 vCPUs (AMD EPYC, Intel Xeon).", "LDA relaxation in VASP, 5 runs (7 atoms): 246 to 377 s each on 16 vCPUs (AMD EPYC, Intel Xeon).", "LDA single point and bands in VASP, 2 runs (7 atoms): 180 to 205 s each on 16 vCPUs (AMD EPYC).", "LDA single points in VASP, 2 runs (7 atoms): 328 to 474 s each on 8 vCPUs (AMD EPYC).", "HSE06-D3(BJ) single point in VASP, 4 runs (7 atoms): 1,482 to 3,114 s each on 32 vCPUs (AMD EPYC, Intel Xeon).", "r²SCAN+rVV10 single points with spin in VASP, 2 runs (7 atoms): 986 to 1,176 s each on 16 vCPUs (AMD EPYC).", "r²SCAN+rVV10 single points of the layers, together and alone, in VASP, 2 runs (7 atoms): 375 to 417 s each on 16 vCPUs (AMD EPYC, Intel Xeon).", "r²SCAN+rVV10 relaxation in VASP (7 atoms): 695 s on 32 vCPUs (AMD EPYC)."]}